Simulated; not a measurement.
{"conductor": "TiSi2 (C54)", "space_group": "Fddd (70)", "shape": "a free-standing (001) film", "atoms_in_the_bare_cut's_repeat": "Ti7Si14", "nominal_thickness_nm_at_r²SCAN's_lattice": 1.49, "series": ["The (001) films of TiSi2 (C54)"], "about": "The ballistic conductance counts the channels that are open along the current, with the atoms at rest. It's the most that this perfect periodic structure could pass, with ideal contacts, and isn't a resistivity: a real line conducts far less once it's longer than a mean free path, and roughness can scatter its surface's states most.", "method": "Plane-wave PAW DFT in VASP, in r²SCAN, PBEsol and RPBE, at 450 eV, with the datasets Si and Ti_pv, about 15 Å of vacuum and no dipole correction. The structure is r²SCAN's, and in PBEsol and RPBE it's scaled evenly to that method's own bulk volume, without being relaxed again. The self-consistent run, which gives the work function, has a Gaussian smearing of 0.06 eV, and k-points that span 60 Å or more. In its fixed potential we took the bands and their slopes at 1056 k-points in r²SCAN, on a mesh that is 3 times as fine near the Fermi level. Our own script then continued each level linearly across its cell of that mesh, found the chemical potential at 300 K, and averaged the number of open channels over the electrons' energies. The bulk's values are calculated likewise, along the same direction. The nominal thickness is that of a layer that holds the conductor's atoms at the bulk's mean volume for an atom. The excess energy is at 0 K, over as much of the bulk crystal as its atoms make. 1 fΩ m² is 10⁻¹⁵ Ω m², and one quantum is 77.5 µS.", "structure_found_by": "It's a flat cut through the crystal. It keeps r²SCAN's bulk lattice along its plane, in the shortest repeat. PBEsol relaxed all its atoms, both as cut and from a shaken start with no symmetry. The shaken one ended no lower, to within 7 meV, so r²SCAN then relaxed the other. Longer repeats and other packings weren't searched, so it needn't be the lowest form, and a real film might reconstruct or break up. r²SCAN's relaxation has 0.1 eV of smearing, and k-points that span 40 Å or more. With those it also tried a start with parallel moments and one with mixed signs. No moment of 0.1 μB stayed that lowers the cell by 3 meV, so the final runs start with no spin.", "tests": "Our sums gave free electrons' exact conductance within 1% in one, two and three dimensions, but they can miscount at a node or a small gap, usually upwards, unless the mesh there is very fine. Several metals' bulk conductances are within about 1% of those that a second code, our DFT code, gave by another method, and CoSi's and CuAl2's within 3%. A finer mesh moved most tested bulks' by at most about 1%. In seven films, of Cu, Ru, Mo, NiAl, MoP, CoSi and NbAs, a cutoff of 600 eV, 5 Å more vacuum, denser k-points or a finer mesh for the bands moved r²SCAN's conductance by at most 1.1%, its excess energy by 0.4% and its work function by 0.03 eV (0.7%). ", "lab_check": "The conductance hasn't been checked against measurements. The work functions missed our check, on 24 clean faces of ten elements, in films of 1.5 nm or more, against Derry, Kern and Worth's recommended values (as arXiv:1902.07811 quotes them). On average r²SCAN's were 0.28 eV (5.9%) off, PBEsol's 0.20 eV (4.2%) and RPBE's 0.41 eV (8.7%), mostly too low, where our mark was 5%. Their changes between faces were 38 to 43% off, against a mark of 35%, though about 89% had the right sign.", "results": {"r²SCAN": {"ballistic_conductance_along": {"[1-10]": {"in_quanta_of_2e2_over_h_per_nm_of_width": 7.19, "per_area_of_the_cross_section_per_fOhm_m2": 0.374, "the_bulk's_per_fOhm_m2": 0.622, "over_the_bulk's": 0.601, "quanta_with_the_chemical_potential_shifted_by_eV": {"-0.2": 8.49, "-0.1": 7.11, "+0.1": 7.62, "+0.2": 9.68}, "conductivity_over_the_bulk's_if_all_states_had_one_lifetime": 0.383}, "[100]": {"in_quanta_of_2e2_over_h_per_nm_of_width": 8.94, "per_area_of_the_cross_section_per_fOhm_m2": 0.464, "the_bulk's_per_fOhm_m2": 0.669, "over_the_bulk's": 0.693, "quanta_with_the_chemical_potential_shifted_by_eV": {"-0.2": 10.2, "-0.1": 9.22, "+0.1": 9.4, "+0.2": 11.6}, "conductivity_over_the_bulk's_if_all_states_had_one_lifetime": 0.49}}, "density_of_states_at_the_chemical_potential_per_eV_and_atom_of_the_conductor": 0.377, "the_bulk's_density_of_states": 0.356, "work_function_eV": 3.63, "excess_energy_eV_per_atom": 0.234, "excess_energy_per_nominal_surface_J_m2": 2.0}, "PBEsol": {"lengths_scaled_by": 0.9958, "ballistic_conductance_along": {"[1-10]": {"in_quanta_of_2e2_over_h_per_nm_of_width": 7.12, "per_area_of_the_cross_section_per_fOhm_m2": 0.371, "the_bulk's_per_fOhm_m2": 0.624, "over_the_bulk's": 0.595, "quanta_with_the_chemical_potential_shifted_by_eV": {"-0.2": 8.72, "-0.1": 7.22, "+0.1": 7.46, "+0.2": 9.69}, "conductivity_over_the_bulk's_if_all_states_had_one_lifetime": 0.376}, "[100]": {"in_quanta_of_2e2_over_h_per_nm_of_width": 8.89, "per_area_of_the_cross_section_per_fOhm_m2": 0.464, "the_bulk's_per_fOhm_m2": 0.672, "over_the_bulk's": 0.69, "quanta_with_the_chemical_potential_shifted_by_eV": {"-0.2": 10.3, "-0.1": 9.34, "+0.1": 9.36, "+0.2": 11.3}, "conductivity_over_the_bulk's_if_all_states_had_one_lifetime": 0.482}}, "density_of_states_at_the_chemical_potential_per_eV_and_atom_of_the_conductor": 0.41, "the_bulk's_density_of_states": 0.38, "work_function_eV": 3.71, "excess_energy_eV_per_atom": 0.247, "excess_energy_per_nominal_surface_J_m2": 2.13}, "RPBE": {"lengths_scaled_by": 1.0101, "ballistic_conductance_along": {"[1-10]": {"in_quanta_of_2e2_over_h_per_nm_of_width": 7.34, "per_area_of_the_cross_section_per_fOhm_m2": 0.377, "the_bulk's_per_fOhm_m2": 0.613, "over_the_bulk's": 0.615, "quanta_with_the_chemical_potential_shifted_by_eV": {"-0.2": 8.85, "-0.1": 7.4, "+0.1": 8.04, "+0.2": 10.2}, "conductivity_over_the_bulk's_if_all_states_had_one_lifetime": 0.385}, "[100]": {"in_quanta_of_2e2_over_h_per_nm_of_width": 9.1, "per_area_of_the_cross_section_per_fOhm_m2": 0.468, "the_bulk's_per_fOhm_m2": 0.661, "over_the_bulk's": 0.708, "quanta_with_the_chemical_potential_shifted_by_eV": {"-0.2": 10.3, "-0.1": 9.43, "+0.1": 10.0, "+0.2": 12.3}, "conductivity_over_the_bulk's_if_all_states_had_one_lifetime": 0.492}}, "density_of_states_at_the_chemical_potential_per_eV_and_atom_of_the_conductor": 0.452, "the_bulk's_density_of_states": 0.397, "work_function_eV": 3.54, "excess_energy_eV_per_atom": 0.208, "excess_energy_per_nominal_surface_J_m2": 1.74}}, "agreement_on_the_conductance_per_area": {"[1-10]": {"range_across_methods_as_percent_of_their_mean": 2, "it_is": "below the bulk's in every method"}, "[100]": {"range_across_methods_as_percent_of_their_mean": 1, "it_is": "below the bulk's in every method"}}, "inside_the_film": {"about": "In r²SCAN.", "layers": 7, "spacings_of_the_top_layers_in_the_bulk_and_here_A": [[2.131, 2.122], [2.131, 2.142], [2.131, 2.12]]}, "structure_in_r²SCAN": {"repeat_A": [[4.7607, 0.0, 0.0], [-2.3597, 4.1347, 0.0]], "currents'_directions": {"[1-10]": [1.0, 0.0, 0.0], "[100]": [0.502, 0.865, 0.0]}, "atoms_A": [["Si", 2.34, -2.65, 7.522], ["Si", 7.14, -5.619, 7.522], ["Ti", 4.74, -4.135, 7.505], ["Si", 4.77, -5.526, 9.652], ["Si", 4.71, -2.743, 9.652], ["Ti", 2.36, -4.135, 9.608], ["Si", 5.899, -4.791, 11.779], ["Si", 3.581, -3.478, 11.779], ["Ti", 3.54, -6.202, 11.78], ["Si", 5.964, -3.463, 13.9], ["Si", 3.516, -4.806, 13.9], ["Ti", 5.92, -6.202, 13.9], ["Si", 2.325, -2.749, 16.021], ["Si", 7.155, -5.521, 16.021], ["Ti", 4.74, -4.135, 16.02], ["Si", 4.763, -5.538, 18.148], ["Si", 4.717, -2.731, 18.148], ["Ti", 2.36, -4.135, 18.192], ["Si", 5.821, -4.853, 20.278], ["Si", 3.659, -3.416, 20.278], ["Ti", 3.54, -6.202, 20.295]]}, "run_times": ["r²SCAN relaxation of a bulk crystal, in VASP, 2 runs (6 atoms): 101 to 345 s each on 16 vCPUs (AMD EPYC).", "r²SCAN bands of a bulk crystal, in VASP (6 atoms): 865 s on 32 vCPUs (AMD EPYC).", "PBEsol relaxation of a bulk crystal, in VASP, 2 runs (6 atoms): 52 to 232 s each on 16 vCPUs (AMD EPYC).", "PBEsol bands of a bulk crystal, in VASP (6 atoms): 338 s on 32 vCPUs (Intel Xeon).", "RPBE relaxation of a bulk crystal, in VASP, 2 runs (6 atoms): 48 to 154 s each on 16 vCPUs (AMD EPYC).", "RPBE bands of a bulk crystal, in VASP (6 atoms): 447 s on 32 vCPUs (AMD EPYC).", "PBEsol relaxation of a film, in VASP, 2 runs (21 atoms): 427 to 879 s each on 16 vCPUs (AMD EPYC, Intel Xeon).", "r²SCAN relaxation of a film, in VASP (21 atoms): 1,775 s on 16 vCPUs (AMD EPYC).", "r²SCAN single point of a film, in VASP, 2 runs (21 atoms): 2,235 to 5,346 s each on 16 vCPUs (AMD EPYC).", "r²SCAN bands of a film, in VASP (21 atoms): 32,649 s on 16 vCPUs (Intel Xeon).", "r²SCAN single point of a bulk crystal, in VASP (6 atoms): 268 s on 16 vCPUs (Intel Xeon).", "PBEsol bands of a film, in VASP (21 atoms): 5,603 s on 16 vCPUs (AMD EPYC).", "PBEsol single point of a bulk crystal, in VASP (6 atoms): 182 s on 16 vCPUs (AMD EPYC).", "RPBE bands of a film, in VASP (21 atoms): 8,149 s on 16 vCPUs (Intel Xeon).", "RPBE single point of a bulk crystal, in VASP (6 atoms): 209 s on 16 vCPUs (AMD EPYC)."]}